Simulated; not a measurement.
{"material": "Ba₀.₅Pb₀.₅Hf₀.₇₅Sn₀.₂₅O₃/PbHfO₃ on Ba₀.₅Pb₀.₅Hf₀.₇₅Sn₀.₂₅O₃(001)", "family": "junctions of perovskite oxides", "design": {"substrate": "Ba0.5Pb0.5Hf0.75Sn0.25O3", "face": "001", "first": "Ba0.5Pb0.5Hf0.75Sn0.25O3", "second": "PbHfO3"}, "junction": "Ba₀.₅Pb₀.₅Hf₀.₇₅Sn₀.₂₅O₃/PbHfO₃ on Ba₀.₅Pb₀.₅Hf₀.₇₅Sn₀.₂₅O₃(001)", "structure": "perovskite", "substrate": "Ba₀.₅Pb₀.₅Hf₀.₇₅Sn₀.₂₅O₃", "face": "(001)", "method": {"program": "dft", "version": "0.2.0 for most permittivities and relaxations of superlattices", "settings": "PAW at 520 eV. Each layer is relaxed in r²SCAN as a strained bulk crystal. Its band edges are those of a dielectric-dependent hybrid, which is PBE0 with its share of exact exchange set once to the inverse of the layer's electronic permittivity in r²SCAN. r²SCAN adds the shifts from a finer k-mesh and from spin–orbit coupling. The potentials at the atoms of an r²SCAN superlattice line up the two layers, whose middles are held while the interfaces relax, and the barriers are the mean of its two interfaces'."}, "check_against_measurements": {"summary": "The barrier for holes was compared with five measured junctions (Schafranek et al., 2011; Treske et al., 2015; Baniecki et al., 2017; Kim et al., 2019; Hoffmann et al., 2026), which are too few for a verdict. Two of the five are photoemission values that their authors think 0.3 and 0.4 eV too small, and two more junctions were left out since laboratories disagree. Its mean error was 0.58 eV in a value, more than the measured values' mean size of 0.34 eV, and 0.43 eV in a change between two junctions, which beats predicting no change (0.73 eV) only through one of the five. Two barriers calculated as 1.1 eV were measured as 0.16 and 0.30 eV, and one calculated as −0.54 eV as 0.15 eV. HSE06, which hadn't been chosen beforehand, did better on the same five, with 0.37 eV in a value and 0.16 eV in a change. The barrier for electrons did worse than predicting no change, with a mean error of 1.2 eV on six junctions, whose values were derived from valence offsets and gaps, or from tunnelling fits that their authors call underestimates (Kim et al., 2017 and 2019; Cho et al., 2021). Alloys and the gaps are unchecked.", "properties": {"barrier for holes": {"bar": "missed, with too few cases, an error in a change of 0.43 eV, against a bar of 0.35 and 0.73 for predicting no change, and an error in a value of 0.58 eV, against a bar of 0.17", "least_change_taken_as_resolved": "0.75 eV"}}, "failed": {"barrier for electrons": "an error in a change of 0.83 eV, against a bar of 0.13 and 0.27 for predicting no change"}}, "warnings": "An alloy is one small ordered cell, the interfaces are undoped, and the atoms don't vibrate. Whether a layer could be grown, or would relax its strain, separate or take another structure, is untested. Each bulk layer keeps a centre of inversion, so a ferroelectric is calculated unpolarised. The superlattice's free planes can polarise. In five junctions with a titanate, barring their moves in the plane changed the r²SCAN line-up by up to 0.05 eV. Relaxed in the DFT code's r²SCAN, eleven alloys' lattice constants lay from 0.1% below to 0.8% above the interpolated ones, so an alloy's strains can be out by that much. Two B cations in equal amounts are in rock-salt order, whose gap may be far from a random alloy's. The layers share an AO plane at one interface and a BO₂ plane at the other, and the barriers are the mean of the two. Those planes leave no charge even where the cations' valences differ, so any electron gas is left out.", "definitions": "The barrier for electrons is the second layer's conduction edge less the first's, and that for holes is the first's valence edge less the second's. Of the four methods, the last is the result, and the only one that the check against measurements speaks of. The substrate only sets the lattice in the plane. Strain is positive under tension, against a lattice that in an alloy is interpolated linearly between calculated ones.", "barriers_from_the_first_layer_into_the_second_eV": {"r²SCAN": {"electrons": -0.896, "holes": -0.342}, "HSE06": {"electrons": -0.969, "holes": -0.401}, "dielectric-dependent hybrid": {"electrons": -1.043, "holes": -0.524}, "that hybrid with spin–orbit coupling": {"electrons": -0.712, "holes": -0.511}}, "calculated_alignment": "straddling (type I)", "layers": [{"material": "Ba₀.₅Pb₀.₅Hf₀.₇₅Sn₀.₂₅O₃", "is_an_ordered_model_of_an_alloy": true, "strains_along_the_cell_vectors_in_the_plane_percent": [0.0, 0.0], "principal_strains_in_the_plane_percent": [0.0, 0.0], "strain_along_the_growth_percent": 0.53, "mean_bonds_A": {"Hf–O": 2.084, "Sn–O": 2.07}, "mean_B_O_B_angles_degrees": {"in the plane": 171.0, "across the plane": 167.3}, "electronic_permittivity_r2scan": 4.89, "share_of_exact_exchange": 0.204, "orbitals_of_the_edges_r2scan": {"valence": {"O 2p": 0.776, "Pb 6s": 0.21, "Pb 6p": 0.007}, "conduction": {"O 2s": 0.168, "O 2p": 0.116, "Hf 6s": 0.012, "Hf 5d": 0.142, "Sn 5s": 0.112, "Ba 5p": 0.012, "Pb 6p": 0.436}}, "gap_eV": {"r²SCAN": 4.157, "HSE06": 4.857, "dielectric-dependent hybrid": 5.211, "that hybrid with spin–orbit coupling": 4.521}, "structure_before_relaxing_A": {"symbols": ["O", "O", "O", "O", "O", "O", "O", "O", "O", "O", "O", "O", "Hf", "Hf", "Hf", "Sn", "Ba", "Pb", "Ba", "Pb"], "cell": [[5.846, 0.0, 0.0], [0.0, 5.846, 0.0], [0.0, 0.0, 8.267]], "positions": [[1.31535, 1.60765, -0.206687], [4.23835, 1.31535, 0.206687], [1.60765, 4.53065, -0.206687], [4.53065, 4.23835, 0.206687], [0.292283, 0.0, 2.06675], [2.630717, 2.923, 2.06675], [1.31535, 1.60765, 4.340187], [4.23835, 1.31535, 3.926813], [1.60765, 4.53065, 4.340187], [4.53065, 4.23835, 3.926813], [-0.292283, 0.0, 6.20025], [3.215283, 2.923, 6.20025], [0.0, 0.0, 0.0], [2.923, 2.923, 0.0], [0.0, 0.0, 4.1335], [2.923, 2.923, 4.1335], [2.923, 0.0, 2.06675], [0.0, 2.923, 2.06675], [2.923, 0.0, 6.20025], [0.0, 2.923, 6.20025]]}, "structure_after_relaxing_A": {"symbols": ["O", "O", "O", "O", "O", "O", "O", "O", "O", "O", "O", "O", "Hf", "Hf", "Hf", "Sn", "Ba", "Pb", "Ba", "Pb"], "cell": [[5.846, 0.0, 0.0], [0.0, 5.846, 0.0], [0.009894, -0.01018, 8.311166]], "positions": [[1.313109, 1.611719, 8.169807], [4.218954, 1.297372, 0.005828], [1.636941, 4.538448, 8.305339], [4.542786, 4.224101, 0.14136], [0.10602, 0.192617, 2.076939], [2.705447, 2.822545, 2.083521], [1.491626, 1.441047, 4.286376], [4.395186, 1.472649, 4.148945], [1.460709, 4.363171, 4.162221], [4.364268, 4.394773, 4.02479], [5.749875, -0.202797, 6.234227], [3.150448, 3.013275, 6.227646], [0.0, -0.0, -0.0], [2.923, 2.923, -0.0], [0.004947, -0.00509, 4.155583], [2.927947, 2.91791, 4.155583], [2.951449, -0.031976, 2.097752], [0.170297, 2.758673, 2.083809], [2.904446, 0.021795, 6.213415], [-0.160402, 3.077147, 6.227357]]}}, {"material": "PbHfO₃", "is_an_ordered_model_of_an_alloy": false, "strains_along_the_cell_vectors_in_the_plane_percent": [0.55, 0.55], "principal_strains_in_the_plane_percent": [0.55, 0.55], "strain_along_the_growth_percent": -0.58, "mean_bonds_A": {"Hf–O": 2.092}, "mean_B_O_B_angles_degrees": {"in the plane": 160.4, "across the plane": 158.3}, "electronic_permittivity_r2scan": 5.76, "share_of_exact_exchange": 0.174, "orbitals_of_the_edges_r2scan": {"valence": {"O 2p": 0.768, "Pb 6s": 0.222, "Pb 6p": 0.006}, "conduction": {"O 2s": 0.148, "O 2p": 0.057, "Hf 5s": 0.01, "Hf 6s": 0.005, "Hf 5d": 0.056, "Pb 6p": 0.724}}, "gap_eV": {"r²SCAN": 2.919, "HSE06": 3.487, "dielectric-dependent hybrid": 3.643, "that hybrid with spin–orbit coupling": 3.298}, "structure_before_relaxing_A": {"symbols": ["O", "O", "O", "O", "O", "O", "O", "O", "O", "O", "O", "O", "Hf", "Hf", "Hf", "Hf", "Pb", "Pb", "Pb", "Pb"], "cell": [[5.846, 0.0, 0.0], [0.0, 5.846, 0.0], [0.0, 0.0, 8.194967]], "positions": [[1.31535, 1.60765, -0.20488], [4.23835, 1.31535, 0.20488], [1.60765, 4.53065, -0.20488], [4.53065, 4.23835, 0.20488], [0.292292, 0.0, 2.048742], [2.630708, 2.923, 2.048742], [1.31535, 1.60765, 4.302364], [4.23835, 1.31535, 3.892603], [1.60765, 4.53065, 4.302364], [4.53065, 4.23835, 3.892603], [-0.292292, 0.0, 6.146225], [3.215292, 2.923, 6.146225], [0.0, 0.0, 0.0], [2.923, 2.923, 0.0], [0.0, 0.0, 4.097483], [2.923, 2.923, 4.097483], [2.923, 0.0, 2.048742], [0.0, 2.923, 2.048742], [2.923, 0.0, 6.146225], [0.0, 2.923, 6.146225]]}, "structure_after_relaxing_A": {"symbols": ["O", "O", "O", "O", "O", "O", "O", "O", "O", "O", "O", "O", "Hf", "Hf", "Hf", "Hf", "Pb", "Pb", "Pb", "Pb"], "cell": [[5.846, 0.0, 0.0], [0.0, 5.846, 0.0], [0.0, 0.0, 8.174362]], "positions": [[1.330868, 1.590722, 7.867231], [4.253868, 1.332278, 0.307131], [1.592132, 4.513722, 7.867231], [4.515132, 4.255278, 0.307131], [0.391362, 0.021608, 2.043591], [2.531638, 2.944608, 2.043591], [1.330868, 1.590722, 4.394312], [4.253868, 1.332278, 3.78005], [1.592132, 4.513722, 4.394312], [4.515132, 4.255278, 3.78005], [5.454638, -0.021608, 6.130772], [3.314362, 2.901392, 6.130772], [0.0, -0.0, 0.0], [2.923, 2.923, 0.0], [-0.0, -0.0, 4.087181], [2.923, 2.923, 4.087181], [2.987396, -0.032701, 2.043591], [-0.064396, 2.890299, 2.043591], [2.858604, 0.032701, 6.130772], [0.064396, 2.955701, 6.130772]]}}], "superlattice": {"thicknesses_A": {"Ba₀.₅Pb₀.₅Hf₀.₇₅Sn₀.₂₅O₃": 22.9, "PbHfO₃": 26.6}, "atoms_held": [1, 3, 6, 8, 11, 14, 17, 20, 23, 26, 29, 31, 34, 36, 39, 42, 45, 48, 51, 53, 56, 59, 63, 66, 70, 73, 76, 79, 82, 85, 89, 92, 95, 98, 102, 105, 108, 111, 115, 118], "structure_before_relaxing_A": {"symbols": ["O", "O", "O", "O", "O", "O", "O", "O", "O", "O", "O", "O", "O", "O", "O", "O", "O", "O", "O", "O", "O", "O", "O", "O", "O", "O", "O", "O", "O", "O", "O", "O", "O", "Hf", "Hf", "Hf", "Hf", "Hf", "Hf", "Hf", "Hf", "Sn", "Sn", "Sn", "Ba", "Ba", "Ba", "Pb", "Pb", "Pb", "Ba", "Ba", "Pb", "Pb", "Pb", "O", "O", "O", "O", "O", "O", "O", "O", "O", "O", "O", "O", "O", "O", "O", "O", "O", "O", "O", "O", "O", "O", "O", "O", "O", "O", "O", "O", "O", "O", "O", "O", "O", "O", "O", "O", "O", "O", "O", "Hf", "Hf", "Hf", "Hf", "Hf", "Hf", "Hf", "Hf", "Hf", "Hf", "Hf", "Hf", "Hf", "Pb", "Pb", "Pb", "Pb", "Pb", "Pb", "Pb", "Pb", "Pb", "Pb", "Pb", "Pb", "Pb"], "cell": [[5.846, 0.0, 0.0], [0.0, 5.846, 0.0], [0.027208, -0.027995, 49.422383]], "positions": [[1.330423, 1.593904, 49.281024], [1.313109, 1.611719, 8.169807], [1.323003, 1.601539, 16.480973], [4.228848, 1.287192, 8.316994], [4.238742, 1.277012, 16.62816], [1.654255, 4.520633, 49.416556], [1.636941, 4.538448, 8.305339], [1.646835, 4.528268, 16.616505], [4.55268, 4.213921, 8.452526], [4.562574, 4.203741, 16.763692], [0.10602, 0.192617, 2.076939], [0.115914, 0.182437, 10.388105], [0.125808, 0.172257, 18.699271], [2.705447, 2.822545, 2.083521], [2.715341, 2.812365, 10.394687], [2.725235, 2.802185, 18.705853], [1.491626, 1.441047, 4.286376], [1.50152, 1.430867, 12.597542], [1.511414, 1.420687, 20.908708], [4.395186, 1.472649, 4.148945], [4.40508, 1.462469, 12.460111], [4.414974, 1.452289, 20.771277], [1.460709, 4.363171, 4.162221], [1.470603, 4.352991, 12.473387], [1.480497, 4.342811, 20.784553], [4.364268, 4.394773, 4.02479], [4.374162, 4.384593, 12.335956], [4.384056, 4.374413, 20.647122], [5.749875, 5.643203, 6.234227], [5.759769, 5.633023, 14.545393], [3.150448, 3.013275, 6.227646], [3.160342, 3.003095, 14.538812], [3.170236, 2.992915, 22.849978], [-0.0, 0.0, -0.0], [0.009894, 5.83582, 8.311166], [0.019788, 5.82564, 16.622332], [2.932894, 2.91282, 8.311166], [2.942788, 2.90264, 16.622332], [0.004947, 5.84091, 4.155583], [0.014841, 5.83073, 12.466749], [0.024735, 5.82055, 20.777915], [2.927947, 2.91791, 4.155583], [2.937841, 2.90773, 12.466749], [2.947735, 2.89755, 20.777915], [2.951449, 5.814024, 2.097752], [2.961343, 5.803844, 10.408918], [2.971237, 5.793664, 18.720084], [0.170297, 2.758673, 2.083809], [0.180191, 2.748493, 10.394975], [0.190085, 2.738313, 18.706141], [2.904446, 0.021795, 6.213415], [2.91434, 0.011615, 14.524581], [5.685598, 3.077147, 6.227357], [5.695492, 3.066967, 14.538523], [5.705386, 3.056787, 22.849689], [1.358076, 1.562727, 24.592166], [1.358076, 1.562727, 32.766528], [1.358076, 1.562727, 40.94089], [4.281076, 1.304283, 25.206428], [4.281076, 1.304283, 33.38079], [4.281077, 1.304283, 41.555152], [4.253868, 1.332278, 0.307131], [1.619341, 4.485727, 24.592166], [1.61934, 4.485727, 32.766528], [1.61934, 4.485727, 40.94089], [4.542341, 4.227283, 25.206428], [4.542341, 4.227283, 33.38079], [4.542341, 4.227283, 41.555152], [4.515132, 4.255278, 0.307131], [0.41857, -0.006387, 26.942888], [0.41857, -0.006387, 35.11725], [0.41857, -0.006387, 43.291612], [2.558846, 2.916613, 26.942888], [2.558846, 2.916613, 35.11725], [2.558846, 2.916613, 43.291612], [1.358076, 1.562727, 29.293609], [1.358076, 1.562727, 37.467971], [1.358076, 1.562727, 45.642333], [4.281077, 1.304283, 28.679347], [4.281076, 1.304283, 36.853709], [4.281077, 1.304283, 45.028071], [1.619341, 4.485727, 29.293609], [1.619341, 4.485727, 37.467971], [1.61934, 4.485727, 45.642333], [4.542341, 4.227283, 28.679347], [4.542341, 4.227283, 36.853709], [4.542341, 4.227283, 45.028071], [5.481847, 5.796397, 22.855707], [5.481847, 5.796397, 31.030069], [5.481847, 5.796397, 39.204431], [5.481847, 5.796397, 47.378793], [3.341571, 2.873397, 31.030069], [3.341571, 2.873397, 39.204431], [3.341571, 2.873397, 47.378793], [0.027208, 5.818005, 24.899297], [0.027208, 5.818005, 33.073659], [0.027208, 5.818005, 41.248021], [2.950209, 2.895005, 24.899297], [2.950208, 2.895005, 33.073659], [2.950208, 2.895005, 41.248021], [2.923, 2.923, -0.0], [0.027208, 5.818005, 28.986478], [0.027208, 5.818005, 37.16084], [0.027208, 5.818005, 45.335202], [2.950208, 2.895005, 28.986478], [2.950209, 2.895005, 37.16084], [2.950209, 2.895005, 45.335202], [3.014605, 5.785304, 26.942888], [3.014605, 5.785304, 35.11725], [3.014605, 5.785304, 43.291612], [5.808812, 2.862304, 26.942888], [5.808812, 2.862304, 35.11725], [5.808812, 2.862304, 43.291612], [2.885813, 0.004706, 22.855707], [2.885813, 0.004706, 31.030069], [2.885813, 0.004706, 39.204431], [2.885813, 0.004706, 47.378793], [0.091604, 2.927706, 31.030069], [0.091604, 2.927706, 39.204431], [0.091604, 2.927706, 47.378793]]}, "structure_after_relaxing_A": {"symbols": ["O", "O", "O", "O", "O", "O", "O", "O", "O", "O", "O", "O", "O", "O", "O", "O", "O", "O", "O", "O", "O", "O", "O", "O", "O", "O", "O", "O", "O", "O", "O", "O", "O", "Hf", "Hf", "Hf", "Hf", "Hf", "Hf", "Hf", "Hf", "Sn", "Sn", "Sn", "Ba", "Ba", "Ba", "Pb", "Pb", "Pb", "Ba", "Ba", "Pb", "Pb", "Pb", "O", "O", "O", "O", "O", "O", "O", "O", "O", "O", "O", "O", "O", "O", "O", "O", "O", "O", "O", "O", "O", "O", "O", "O", "O", "O", "O", "O", "O", "O", "O", "O", "O", "O", "O", "O", "O", "O", "O", "Hf", "Hf", "Hf", "Hf", "Hf", "Hf", "Hf", "Hf", "Hf", "Hf", "Hf", "Hf", "Hf", "Pb", "Pb", "Pb", "Pb", "Pb", "Pb", "Pb", "Pb", "Pb", "Pb", "Pb", "Pb", "Pb"], "cell": [[5.846, 0.0, 0.0], [0.0, 5.846, 0.0], [0.027208, -0.027995, 49.422383]], "positions": [[1.262695, 1.646079, 49.386948], [1.313109, 1.611719, 8.169807], [1.434936, 1.489919, 16.496377], [4.228848, 1.287192, 8.316994], [4.29092, 1.297491, 16.634466], [1.628192, 4.505792, 49.372123], [1.636941, 4.538448, 8.305339], [1.627454, 4.4811, 16.575824], [4.55268, 4.213921, 8.452526], [4.579522, 4.189113, 16.724841], [0.118715, 0.186055, 2.094826], [0.115914, 0.182437, 10.388105], [0.110518, -0.155531, 18.701882], [2.678065, 2.839192, 2.113263], [2.715341, 2.812365, 10.394687], [2.987808, 2.897682, 18.700707], [1.466093, 1.461222, 4.298836], [1.50152, 1.430867, 12.597542], [1.48043, 1.472531, 20.867972], [4.373995, 1.452766, 4.158901], [4.40508, 1.462469, 12.460111], [4.35002, 1.375913, 20.711024], [1.471906, 4.377284, 4.20602], [1.470603, 4.352991, 12.473387], [1.636967, 4.467545, 20.904463], [4.36452, 4.389752, 4.053445], [4.374162, 4.384593, 12.335956], [4.557586, 4.227535, 20.606056], [5.747909, 5.656182, 6.244855], [5.759769, 5.633023, 14.545393], [3.148267, 3.003145, 6.239052], [3.160342, 3.003095, 14.538812], [3.252806, 3.089342, 22.8127], [0.019276, -0.046455, 0.028615], [0.009894, 5.83582, 8.311166], [0.025759, 5.869401, 16.612249], [2.932894, 2.91282, 8.311166], [2.898728, 2.905474, 16.617801], [0.000383, 5.827435, 4.176038], [0.014841, 5.83073, 12.466749], [0.019127, 5.909137, 20.773789], [2.928091, 2.918059, 4.17786], [2.937841, 2.90773, 12.466749], [2.942117, 2.888954, 20.770918], [2.954817, 5.811163, 2.12723], [2.961343, 5.803844, 10.408918], [2.919739, 5.843377, 18.713771], [0.205865, 2.70492, 2.106838], [0.180191, 2.748493, 10.394975], [-0.216058, 3.161142, 18.684259], [2.904793, 0.020695, 6.221033], [2.91434, 0.011615, 14.524581], [5.698545, 3.059209, 6.236792], [5.695492, 3.066967, 14.538523], [5.689174, 3.139438, 22.77763], [1.354652, 1.571675, 24.682041], [1.358076, 1.562727, 32.766528], [1.315142, 1.594189, 40.95661], [4.271209, 1.278581, 25.042747], [4.281076, 1.304283, 33.38079], [4.234397, 1.277238, 41.490871], [4.168328, 1.273107, 0.085732], [1.753118, 4.58317, 24.716068], [1.61934, 4.485727, 32.766528], [1.60043, 4.48254, 40.979223], [4.655984, 4.134654, 25.054965], [4.542341, 4.227283, 33.38079], [4.507674, 4.253897, 41.518045], [4.494378, 4.273817, 0.20631], [0.384466, -0.190961, 26.927839], [0.41857, -0.006387, 35.11725], [0.282716, 0.1661, 43.29165], [2.708107, 3.073115, 26.921171], [2.558846, 2.916613, 35.11725], [2.588081, 2.752783, 43.288413], [1.395663, 1.534243, 29.23158], [1.358076, 1.562727, 37.467971], [1.229571, 1.656587, 45.493079], [4.319714, 1.327686, 28.744907], [4.281076, 1.304283, 36.853709], [4.17019, 1.223277, 45.175982], [1.6606, 4.501755, 29.249037], [1.619341, 4.485727, 37.467971], [1.613634, 4.48542, 45.497708], [4.595112, 4.190821, 28.722537], [4.542341, 4.227283, 36.853709], [4.532179, 4.226837, 45.159776], [5.739053, 5.603671, 22.829021], [5.532291, 5.680611, 31.022469], [5.481847, 5.796397, 39.204431], [5.608996, 5.966519, 47.3915], [3.349268, 2.974718, 31.029145], [3.341571, 2.873397, 39.204431], [2.962338, 2.721232, 47.394261], [0.006436, 5.866514, 24.886866], [0.027208, 5.818005, 33.073659], [0.013001, 5.795002, 41.226297], [2.914549, 2.834045, 24.87375], [2.950208, 2.895005, 33.073659], [2.981439, 2.91756, 41.230942], [2.985236, 2.944309, 0.044131], [-0.005618, 5.855223, 28.987977], [0.027208, 5.818005, 37.16084], [0.072575, 5.762086, 45.333378], [2.956997, 2.852188, 28.998002], [2.950209, 2.895005, 37.16084], [2.979778, 2.94151, 45.316608], [2.815744, 5.57494, 26.88169], [3.014605, 5.785304, 35.11725], [3.083162, 5.919834, 43.28724], [5.741999, 3.03354, 26.925154], [5.808812, 2.862304, 35.11725], [6.009005, 2.668016, 43.335558], [2.774647, -0.187273, 22.809817], [2.838846, -0.082759, 31.008685], [2.885813, 0.004706, 39.204431], [3.17978, 0.202396, 47.405009], [0.034257, 3.039709, 30.999002], [0.091604, 2.927706, 39.204431], [0.314755, 2.754815, 47.411057]]}}, "run_times": ["r²SCAN relaxation of a strained layer in the DFT code, 4 runs (20 atoms): 76 to 232 s each on 16 vCPUs (Intel Xeon).", "r²SCAN bands and permittivity of a strained layer in the DFT code, 2 runs (20 atoms): 125 to 154 s each on 16 vCPUs (AMD EPYC, Intel Xeon).", "r²SCAN, HSE06, dielectric-dependent hybrid and spin–orbit levels of a strained layer in the DFT code, 2 runs (20 atoms): 349 to 368 s each on 16 vCPUs (AMD EPYC, Intel Xeon).", "r²SCAN relaxation of the superlattice (120 atoms): 834 s on 16 vCPUs (Intel Xeon)."]}